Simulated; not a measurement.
{"formula": "CuV2S4", "space_group": "Fd-3m", "property": "relaxed structure and ground state", "method": {"name": "r²SCAN", "program": "VASP 6.6.1", "in_general": "The crystal is relaxed with density functional theory in VASP, a plane-wave PAW code, using r²SCAN, a meta-GGA functional, with spin. DFT starts from a learned potential's guess (PET-MAD or PET-OMat) where that lies near the starting structure, and from the starting structure too where the guess goes far. A few collinear magnetic orders are tried wherever a moment survives, and the relaxation keeps the starting symmetry unless such an order lowers it. All this is at 0 K, for perfectly ordered crystals, without zero-point energy, spin–orbit coupling, a Hubbard U or long-range dispersion forces. VASP gives the energies, forces and stresses, and our own optimiser moves the atoms and the cell, with the stress corrected for the finite cutoff.", "caveats": ["In our tests r²SCAN made most magnetic metals' net moments too large, a few by over half. A weak moment can be several times too large, and even a large one may not be real.", "The ground state's runs didn't search the filling of the open d or f shell, so a state of lower energy, perhaps with a gap, may have been missed."]}, "notes": ["In our tests r²SCAN made most magnetic metals' net moments too large, a few by over half. A weak moment can be several times too large, and even a large one may not be real."], "caution": "Some of these results are doubtful; see the notes after them.", "values": {"volume_Å3_per_atom": 17.12, "density_g_per_cm3": 4.07, "formation_energy_eV_per_atom": -1.006, "cohesive_energy_eV_per_atom": 4.56, "band_gap_eV": 0.0, "magnetic_order": "ferromagnetic", "net_spin_moment_μB_per_formula_unit": 3.0, "largest_atomic_spin_moment_μB": 1.47}, "structure": {"origin_choice": 2, "cell": {"a": 9.86}, "sites": [["Cu", "8a", 0.125, 0.125, 0.125], ["V", "16d", 0.5, 0.5, 0.5], ["S", "32e", 0.2557, 0.2557, 0.2557]], "relaxed_in": "r²SCAN", "starting_structure": "a calculated one from the Materials Project", "before_relaxation": {"space_group": "Fd-3m", "origin_choice": 2, "cell": {"a": 9.872}, "sites": [["Cu", "8a", 0.125, 0.125, 0.125], ["V", "16d", 0.5, 0.5, 0.5], ["S", "32e", 0.2561, 0.2561, 0.2561]]}}, "notes_on_the_results": {"notes": ["Relaxed CuV₂S₄: space group Fd-3m, 14 atoms in the primitive cell, 17.12 Å³ per atom, 4.07 g/cm³", "Neighbours: Cu has 4 S at 2.23 Å [CuS₄ tetrahedron]. V has 6 S at 2.41 Å [VS₆ octahedron]. S has 1 Cu at 2.23 Å and 3 V at 2.41 Å. The shortest V–V distance is 3.49 Å.", "Formation energy: −1.006 eV per atom, from fcc Cu (space group Fm-3m), bcc V (space group Im-3m) and orthorhombic S₈ (space group Fddd).", "Magnetism: ferromagnetic, with a net moment of 3.00 μB per formula unit (μ₀M = 0.292 T). The moments within atomic spheres, whose radii are about 0.4 of each atom's shortest bond and so grow with it, are Cu −0.12, V 1.47, S −0.08 μB.", "This is the lowest state found from six collinear starts. On the structure relaxed from parallel spins, rougher runs with fewer k-points give the states these energies in meV per V, by the share of V–V pairs that are opposed: parallel, 0; 2/3 at 3.49 Å and 2/3 at 6.04 Å, +17.6; 1/4 at 3.49 Å and half at 6.04 Å, +26; 1/3 at 3.49 Å and 2/3 at 6.04 Å, +29. With each relaxed and with the full k-points, the best other state lies 11.2 meV per V higher. The list leaves out further states, from +41 up.", "The V ions lie on a symmetry axis with their d level partly filled, and no run started from a Jahn–Teller distortion that alternates from ion to ion. So r²SCAN could have missed a gap that needs such a distortion, or an order of the orbitals or charges.", "Band gap (r²SCAN): none, so it is a metal. The density of states at the Fermi level, averaged over about 0.1 eV, is 0.51 per eV per atom. Its spin polarisation is 99%, in favour of the majority spin. It is on the verge of being a half-metal, and isn't counted as one: the minority spin has a gap of 0.38 eV, with the Fermi level within 0.05 eV of its lower edge."]}, "run_times": {"this_calculation": ["VASP, r²SCAN single point, 6 runs (14 atoms): from 3.2 min (5×5×5 k-mesh, light settings) to 14 min (6×6×6 k-mesh, spin-polarised) on 4 vCPUs (AMD EPYC), summing to 47 min.", "VASP, r²SCAN single point, 4 runs (spin-polarised): from 5.5 min (14 atoms, 200 k-points) to 13 min (28 atoms, 64 k-points, light settings) on 16 vCPUs, summing to 38 min.", "The learned potential PET-OMat, finite-difference Hessian to precondition DFT's relaxation, 2 runs (14 atoms): 10 to 13 s each on 4 vCPUs (Intel Xeon).", "VASP, r²SCAN relaxation, 2 runs (14 atoms, 5×5×5 k-mesh, spin-polarised, 3 steps): 5.1 to 11 min each on 16 vCPUs (Intel Xeon).", "VASP, r²SCAN single point with band energies (14 atoms, 6×6×6 k-mesh, bands at 36 k-points, spin-polarised): 11 min on 16 vCPUs (AMD EPYC).", "Together these used 21 vCPU-hours."]}}